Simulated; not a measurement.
{"formula": "MnTi(SO4)3", "space_group": "R3c", "property": "electric field gradients and quadrupole couplings", "method": {"name": "r²SCAN+U (U = 1.7 eV on Mn and 1.4 eV on Ti)", "program": "dft", "known_error": "In our tests on 74 crystals, none a known magnet or with a U, 83 quadrupole couplings lay typically 10% from the measured ones, but small ones can be far off, and in four salts with nearly degenerate d orbitals Fe's Mössbauer splittings were mostly 1.6 to 3 times too large."}, "notes": ["The gradients are for atoms at rest. Vzz is the tensor's principal value of largest size. A coupling is the size of eQVzz/h, for the isotope's tabulated quadrupole moment Q (Stone, IAEA, INDC(NDS)-0833, 2021). A site's number counts its element's sites in the structure's order.", "The gradients are those of the magnetic state, whose order, uneven filling of the orbitals or slight distortion can give a site a gradient or an asymmetry that the structure's symmetry forbids. Where it makes a site's atoms differ, the largest is given. An NQR line leaves out the hyperfine field of that order, which would split it.", "The remaining notes are on the crystal's structure and ground state.", "In our tests on oxides of divalent Mn or Ni, the gap in r²SCAN with a U was mostly too narrow, by up to 1.8 eV.", "r²SCAN+U can choose the wrong magnetic order, or give one to a crystal that really has none."], "structure": {"cell": {"a": 8.246, "c": 23.972}, "sites": [["Mn", "6a", 0, 0, 0.0097], ["Ti", "6a", 0, 0, 0.2057], ["S", "18b", 0.054, 0.3718, 0.2761], ["O", "18b", 0.039, 0.2352, 0.9616], ["O", "18b", 0.0778, 0.229, 0.5675], ["O", "18b", 0.0808, 0.2175, 0.2531], ["O", "18b", 0.1873, 0.446, 0.3249]], "relaxed_in": "r²SCAN+U (U = 1.7 eV on Mn and 1.4 eV on Ti)", "starting_structure": "a guess, made by putting other elements into another crystal's structure, and relaxing or resizing it with learned potentials"}, "values": {"sites": {"Mn": {"Vzz_1e21_V_per_m2": -1.04, "asymmetry": 0.0, "Vzz_axis": "along c", "isotope": "55Mn", "quadrupole_coupling_size_MHz": 8.33, "highest_NQR_line_MHz": 2.5}, "Ti": {"Vzz_1e21_V_per_m2": -1.02, "asymmetry": 0.0, "isotope": "49Ti", "quadrupole_coupling_size_MHz": 6.1, "highest_NQR_line_MHz": 1.31}, "S": {"Vzz_1e21_V_per_m2": -3.86, "asymmetry": 0.34, "isotope": "33S", "quadrupole_coupling_size_MHz": 6.47, "highest_NQR_line_MHz": 3.3}, "O1": {"Vzz_1e21_V_per_m2": 13.7, "asymmetry": 0.19, "isotope": "17O", "quadrupole_coupling_size_MHz": 8.47, "highest_NQR_line_MHz": 2.52}, "O2": {"Vzz_1e21_V_per_m2": 13.2, "asymmetry": 0.09, "isotope": "17O", "quadrupole_coupling_size_MHz": 8.17, "highest_NQR_line_MHz": 2.45}, "O3": {"Vzz_1e21_V_per_m2": 14.5, "asymmetry": 0.12, "isotope": "17O", "quadrupole_coupling_size_MHz": 8.97, "highest_NQR_line_MHz": 2.68}, "O4": {"Vzz_1e21_V_per_m2": 14.5, "asymmetry": 0.14, "isotope": "17O", "quadrupole_coupling_size_MHz": 8.99, "highest_NQR_line_MHz": 2.69}}}, "ground_state": {"method": "r²SCAN+U", "program": "dft", "energy_above_hull_meV_per_atom": 0, "magnetic_order": "antiferromagnetic"}, "notes_on_the_results": {"notes": ["By Löwdin's projections, Mn's d orbitals hold 5.17 electrons, and dxy + dx²−y² − (dxz + dyz)/2 − dz² is −0.01, with z along the axis of Vzz. These counts move charge from anions to cations, so they compare only between sites with like neighbours, and to about 0.03 electron. A positive imbalance makes Vzz more positive, but uneven p orbitals, which aren't counted, often outweigh it."]}, "run_times": {"this_property": ["r²SCAN+U single point with electric field gradients (34 atoms, 108 k-points, spin-polarised): 43 s on 16 vCPUs (AMD EPYC).", "r²SCAN+U single point (34 atoms, 108 k-points, spin-polarised): 73 s on 16 vCPUs (AMD EPYC).", "Together these used 31 vCPU-minutes."]}}